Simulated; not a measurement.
{"formula": "LuNi2O4", "space_group": "Fd-3m", "property": "electric field gradients and quadrupole couplings", "method": {"name": "r²SCAN+U (U = 2.4 eV on Ni)", "program": "our DFT code", "known_error": "In our tests on 74 crystals, none a known magnet or with a U, 83 quadrupole couplings lay typically 10% from the measured ones, but small ones can be far off, and in four salts with nearly degenerate d orbitals Fe's Mössbauer splittings were mostly 1.6 to 3 times too large."}, "notes": ["The gradients are for atoms at rest. Vzz is the tensor's principal value of largest size. A coupling is the size of eQVzz/h, for the isotope's tabulated quadrupole moment Q (Stone, IAEA, INDC(NDS)-0833, 2021).", "Spin–orbit coupling is left out, which can move the gradients at and beside Lu. In our tests it moved some heavy elements' by next to nothing, and Bi's in Bi₂Se₃ by over half.", "The gradient at Ni is less sure than the known error says. In our repeats of gradients over 0.3 × 10²¹ V/m² that passed our other checks, our DFT code's and VASP's sizes differed by over a quarter at 17 of 48 sites of Ni and 12 of 44 of Ir, against 4% of all others.", "The gradients are those of the magnetic state, whose order, uneven filling of the orbitals or slight distortion can give a site a gradient or an asymmetry that the structure's symmetry forbids. Where it makes a site's atoms differ, the largest is given. An NQR line leaves out the hyperfine field of that order, which would split it.", "The remaining notes are on the crystal's structure and ground state.", "r²SCAN+U can choose the wrong magnetic order, or give one to a crystal that really has none."], "caution": "Some of these results are doubtful; see the notes after them.", "values": {"sites": {"Lu": {"Vzz_1e21_V_per_m2": 0.0}, "Ni": {"Vzz_1e21_V_per_m2": -0.77, "asymmetry": 0.0, "isotope": "61Ni", "quadrupole_coupling_size_MHz": 3.03, "highest_NQR_line_MHz": 1.51}, "O": {"Vzz_1e21_V_per_m2": -5.24, "asymmetry": 0.0, "Vzz_axis": "along ⟨111⟩ (towards a neighbouring Lu)", "isotope": "17O", "quadrupole_coupling_size_MHz": 3.24, "highest_NQR_line_MHz": 0.972}}}, "structure": {"origin_choice": 2, "cell": {"a": 8.598}, "sites": [["Lu", "8a", 0.125, 0.125, 0.125], ["Ni", "16d", 0.5, 0.5, 0.5], ["O", "32e", 0.2644, 0.2644, 0.2644]], "relaxed_in": "r²SCAN+U (U = 2.4 eV on Ni)", "starting_structure": "a calculated one from the Open Quantum Materials Database"}, "ground_state": {"method": "r²SCAN+U", "program": "our DFT code", "energy_above_hull_meV_per_atom": 154, "magnetic_order": "ferromagnetic"}, "notes_on_the_results": {"notes": ["Among the atoms of O, Vzz lies along 4 different directions.", "By Löwdin's projections, O's p orbital along the axis of Vzz holds 1.74 electrons, and the two across it 1.66 each on average. These counts move charge from anions to cations, so they compare only between sites with like neighbours, and to about 0.03 electron. In our tests an imbalance of under 0.2 electron followed the gradient poorly.", "At Ni, a coarser mesh of k-points may change the gradient by up to a quarter, or by 0.04 × 10²¹ V/m² where it is small.", "The remaining notes are on the crystal's structure and ground state.", "The electrons with a U may settle in several states, and this is the lowest that a search found in this cell.", "The crystal comes out as a metal with its U, which suits insulators: a U favours moments, and an order of charges or orbitals that would open a gap can be missed."]}, "run_times": {"this_property": ["Our DFT code, r²SCAN+U single point with electric field gradients (14 atoms, 11×11×11 k-mesh, spin-polarised): 23 s on 16 vCPUs (AMD EPYC).", "Our DFT code, r²SCAN+U single point with electric field gradients (14 atoms, 8×8×8 k-mesh, spin-polarised): 40 s on 4 vCPUs (AMD EPYC).", "Our DFT code, r²SCAN+U single point (14 atoms, 8×8×8 k-mesh, spin-polarised): 53 s on 4 vCPUs (AMD EPYC).", "Together these used 12 vCPU-minutes."]}}